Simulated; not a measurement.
{"defect": "interstitial H", "place": "0.1 Å into the amorphous HfSiO₄ from interface 2, the lower (001) face of Si under HfSiO₄", "stack": "HfSiO₄ on Si(001)", "series": ["interstitial H in a stack of HfSiO₄ on Si(001), by its depth at interface 2, the lower (001) face of Si under HfSiO₄"], "model": "The clean cell has 234 atoms and is 10.9 × 10.9 Å in the plane. It repeats 17 Å of Si and 16 Å of amorphous HfSiO₄, with no vacuum. The cell is a periodic stack of 17 Å of Si(001), at its own r²SCAN lattice in the plane, and 16 Å of amorphous HfSiO₄, of about 5.5 g/cm³. The channel's two faces have 24 Si–O and 4 Si–H bonds, and 2 Si–Si between their own atoms. The film has just enough oxygen to close every shell. The learned potentials NEP89 and PET-MAD melted the film and cooled it over about 160 ps, with restraints that kept the faces' chosen bonds, the layers and a small dipole, and kept it from crystallising. It was chosen from several such quenches for a clean gap and a weak field in the channel, in r²SCAN. r²SCAN made and undid 24 defects in it, to let it settle, and relaxed its atoms and its period. A real interface has many local structures, and this is only one model.", "method": "Plane-wave PAW DFT in our DFT code, with waves that fade out about a cutoff of 510 eV and end at 561, the one k-point (¼, ¼, ¼) and 0.01 eV of Gaussian smearing. The meta-GGA r²SCAN and the screened hybrid HSE06 each relaxed all the atoms, at a fixed lattice. The learned potential PET-MAD, which knows no charge, relaxed 74 starts near this site and proposed 28 forms. Rough neutral single points, and then the relaxed states' orbitals, suggested which charges could be stable with the Fermi level between about -1.6 and 2.6 eV on HSE06's scale below. No charge past ±4 was tried, nor past ±2 in a cell that differs from the clean one only by an O atom or an added H. r²SCAN relaxed the likeliest forms, and some that were built by rule, with the charge +1, 0 or −1. In each charge that it held, it also relaxed any new form among the lowest two that another learned potential found from those forms and 32 or more distortions. That search had two rounds, whose starts and forms are counted together, repeats included. The second had more and other distortions, and handed up to twice as many forms to r²SCAN. HSE06 relaxed the lowest of them and further starts, with the charge +1, 0 or −1. Each charge's lowest state was then solved again, in every functional, with a free spin and a search for lower electronic states. A charge counts only if it stays at the defect. Its periodic images are removed by this study's own solution of Komsa and Pasquarello's model, with a Gaussian charge and a fitted dipole between layers of calculated permittivity, lined up at the far atoms. As a check, HSE06 relaxed each state again in a cell of twice the area, without that search. A layer's band edges are calculated apart, in the same functional on a k-mesh, and lined up by the potential at its inner atoms. They are the bulk material's, and lack a thin layer's confinement, though a monolayer's are those of the lone sheet. A crystal's have r²SCAN's shift from spin–orbit coupling, which nothing else has, and a glass's lie in the tails of its bands. No energy has vibrations or temperature.", "known_errors": "Against 10 measured levels of dangling bonds at Si and SiC under SiO₂, HSE06 was 0.58 eV off on average (28% of the gap). That failed our check, as it did no better between like cases than predicting no change. On Si its +1/0 levels were on average 0.31 eV too low (28%), and its 0/−1 levels 0.13 eV too high (12%). On SiC those of a C adatom over a second-layer C, which may not be the measured centre, were 2.01 eV too high (62%). Against 46 measured levels of main-group defects in bulk crystals, placed in the middle of such stacks' channels, HSE06 gave a value for 43, and was 0.13 eV off on average (7% of the gap). That missed our marks, but beat predicting no change between like cases. Against 24 measured levels of transition metals placed likewise, HSE06 was 0.18 eV off on average (13% of the gap). That passed our check. Against 9 measured levels in insulators, which are less surely assigned, HSE06 gave a value for 7, and was 0.54 eV off on average (8% of the insulator's calculated gap), mostly too low. That missed our marks, but beat predicting no change between like cases. Against 36 measured valence offsets at insulators, HSE06 was 0.73 eV off on average (36% of their size), mostly too low. That missed our marks, but beat predicting no change between like cases. HSE06's isotropic hyperfine couplings were a median of 22% from 9 measured ones. That missed our marks, but beat predicting no change between like cases. A 4×4 k-mesh moved r²SCAN's formation energies of seven defects by up to 0.03 eV (about 1%) in a stack on Si that is 12 Å wide, and a Si vacancy's by 0.18 eV (about 5%) in one of 11 Å. The search for forms had one round unless the method says two, and it can miss a lower one, above all in a glass. After one round, a harder search put some charge over 0.1 eV lower in r²SCAN in 18 of 70 random defects, by 0.55 eV on average (19% of those formation energies) and up to 1.3. After two, a third round did so in 8 of 50 others, by 0.47 eV on average (23% of those formation energies) and up to 1.0. A state with fewer than two unpaired electrons had our DFT code's light search for lower electronic states, and its standard one lowered none of 180 such states. In 139 defects, VASP's r²SCAN levels on the same structures differed by 0.02 eV on average (0.8% of the first layer's HSE06 gap).", "notes": ["The defect may have further levels in its own layer's wider gap, since a charge whose orbital lies in the bands of Si can't be kept on it here."], "conventions": "Edges, levels and orbitals count from each functional's own valence edge of Si, where that layer comes nearest to the defect. A formation energy has the Fermi level there, and exchanges atoms with H₂ molecules. Atoms keep their numbers in the clean stack. The near atoms' places count from the defect's centre, with z across the layers. Each is at its periodic image nearest that, so a bond may cross the cell's edge. An IAO charge is an atom's charge in our DFT code's intrinsic atomic orbitals. A distortion includes any shift of whole layers against each other, which so small a cell can exaggerate.", "band_edges_eV": {"HSE06": {"Si": {"valence": 0.0, "conduction": 1.13}, "amorphous HfSiO₄": {"valence": -3.33, "conduction": 2.57}}, "HISS": {"Si": {"valence": 0.0, "conduction": 1.41}, "amorphous HfSiO₄": {"valence": -3.78, "conduction": 2.96}}, "TASK": {"Si": {"valence": 0.0, "conduction": 1.0}, "amorphous HfSiO₄": {"valence": -3.09, "conduction": 2.63}}, "r²SCAN": {"Si": {"valence": 0.0, "conduction": 0.76}, "amorphous HfSiO₄": {"valence": -2.79, "conduction": 1.96}}, "G₀W₀ from HSE06, in the bulk crystal, on HSE06's scale, with no like correction to the defect's levels": {"known_error": "G₀W₀'s edges aren't shown to be better than the hybrids'. It has no vertex terms or vibrations, its gap of Si is 1.41 eV, or 26% over the 1.12 measured at room temperature, and a start from r²SCAN made seven crystals' gaps 6 to 15% narrower.", "Si": {"valence": -0.55, "conduction": 0.86}}}, "lowest held charges as the Fermi level rises through the gap of Si": {"HSE06": ["+1", "−1"], "HISS": ["+1", "0", "−1"], "TASK": ["+1", "−1"], "r²SCAN": ["+1", "−1"]}, "charge_transition_levels": [{"charges": "+1/0", "eV": {"HSE06": 0.78, "HISS": 0.93, "TASK": 0.5, "r²SCAN": 0.49}, "against Si": {"in the gap": ["HSE06", "HISS", "TASK", "r²SCAN"]}, "in_HSE06": {"both_charges_can_be_the_lowest": false, "mass_weighted_distortion_angstrom_root_u": 4.5, "that without the shift of the whole Si against the rest": 3.8, "note": "The two charges differ in their bonds, so the distortion and any relaxation energy include that rebonding, which may have a barrier.", "from the edges of Si, eV": {"over_valence": 0.78, "under_conduction": 0.35}, "from the edges of amorphous HfSiO₄, eV": {"over_valence": 4.11, "under_conduction": 1.79}, "at the fixed atoms of charge 0": {"vertical_level_eV": -0.08, "relaxation_energy_eV": 0.86}, "eV in a cell of twice the area": 0.74}}, {"charges": "+1/−1", "eV": {"HSE06": 0.74, "HISS": 0.99, "TASK": 0.45, "r²SCAN": 0.47}, "against Si": {"in the gap": ["HSE06", "HISS", "TASK", "r²SCAN"]}, "in_HSE06": {"both_charges_can_be_the_lowest": true, "mass_weighted_distortion_angstrom_root_u": 7.0, "that without the shift of the whole Si against the rest": 5.8, "note": "The two charges differ in their bonds, so the distortion and any relaxation energy include that rebonding, which may have a barrier.", "from the edges of Si, eV": {"over_valence": 0.74, "under_conduction": 0.39}, "from the edges of amorphous HfSiO₄, eV": {"over_valence": 4.07, "under_conduction": 1.83}, "eV in a cell of twice the area": 0.76}}, {"charges": "0/−1", "eV": {"HSE06": 0.69, "HISS": 1.06, "TASK": 0.39, "r²SCAN": 0.45}, "against Si": {"in the gap": ["HSE06", "HISS", "TASK", "r²SCAN"]}, "in_HSE06": {"both_charges_can_be_the_lowest": false, "mass_weighted_distortion_angstrom_root_u": 3.8, "from the edges of Si, eV": {"over_valence": 0.69, "under_conduction": 0.43}, "from the edges of amorphous HfSiO₄, eV": {"over_valence": 4.03, "under_conduction": 1.87}, "at the fixed atoms of charge 0": {"vertical_level_eV": 1.13, "relaxation_energy_eV": 0.44}, "at the fixed atoms of charge −1": {"vertical_level_eV": 0.2, "relaxation_energy_eV": 0.49}, "eV in a cell of twice the area": 0.78}}], "U = E(q+1) + E(q−1) − 2E(q), in eV, by q": {"0": {"HSE06": -0.09, "HISS": 0.13, "TASK": -0.1, "r²SCAN": -0.04}}, "charge_states": [{"charge": "+1", "formation_energy_eV": {"HSE06": 0.22, "HISS": -0.01, "r²SCAN": 0.42}, "in_HSE06": {"net_spin_moment_mu_B": 0, "atoms": [{"atom": "H235", "bonds_angstrom": {"Si13": 1.612, "Si5": 1.75}, "bond_angles_degrees": [144.2], "iao_charge": -0.13}, {"atom": "Si5", "bonds_angstrom": {"O123": 1.578, "H235": 1.75, "Si12": 2.356, "Si8": 2.396}, "bond_angles_degrees": [97.0, 105.9, 109.1, 113.6, 114.4, 114.9], "iao_charge": 0.83, "iao_charge_in_the_clean_stack": 0.64}, {"atom": "Si13", "bonds_angstrom": {"H235": 1.612, "Si21": 2.339, "Si6": 2.341, "Si22": 2.343}, "bond_angles_degrees": [97.6, 106.9, 108.8, 111.8, 112.5, 118.1], "iao_charge": 0.1, "iao_charge_in_the_clean_stack": -0.15}], "new_bonds_angstrom": {"Si5–H235": 1.75, "Si13–H235": 1.61}, "broken_bonds_angstrom": {"Si5–Si13": 3.2}, "largest_move_of_a_host_atom_angstrom": {"within 5 Å": 0.4, "beyond": 0.14}, "included_correction_for_periodic_images_eV": 0.03, "near_atoms_angstrom": {"H235": [0.05, 0.03, 0.88], "Si5": [-0.36, -1.59, 0.34], "O123": [-0.86, -1.52, -1.16], "Si13": [0.79, 0.87, 2.03], "O124": [1.57, 2.54, -0.66], "Si6": [2.33, 1.98, 0.66], "H120": [-2.86, 1.58, -0.31], "Si8": [1.62, -2.9, 0.64], "Si12": [-2.06, -2.0, 1.92], "O118": [3.39, 0.83, 0.2], "O210": [-3.06, -0.01, -2.02], "O180": [-1.1, 0.11, -3.57], "Hf145": [-1.32, -1.87, -3.15], "H126": [2.06, -3.29, -0.73], "Si228": [-2.31, 0.99, -3.06], "Si22": [2.02, -0.61, 3.37], "Si21": [-0.71, 2.17, 3.27], "Si199": [1.97, 2.72, -2.22]}}, "change of HSE06's formation energy in a cell of twice the area, eV": -0.01, "higher_forms_without_the_electronic_search": {"r²SCAN": [{"eV_higher": 0.21, "net_spin_moment_mu_B": 0, "new_bonds_angstrom": {"Si7–H235": 1.66, "Si10–H235": 1.62}, "broken_bonds_angstrom": {"Si7–Si10": 3.16}}, {"eV_higher": 0.32, "net_spin_moment_mu_B": 0, "new_bonds_angstrom": {"Si7–H235": 1.63, "Si15–H235": 1.61}, "broken_bonds_angstrom": {"Si7–Si15": 3.13}}, {"eV_higher": 0.36, "net_spin_moment_mu_B": 0, "new_bonds_angstrom": {"Si6–H235": 1.59, "Si14–H235": 1.61}, "broken_bonds_angstrom": {"Si6–Si14": 3.04}}, {"eV_higher": 0.62, "net_spin_moment_mu_B": 0, "new_bonds_angstrom": {"O124–H235": 1.0}}]}}, {"charge": "0", "formation_energy_eV": {"HSE06": 1.0, "HISS": 0.92, "r²SCAN": 0.91}, "in_HSE06": {"net_spin_moment_mu_B": 1, "atoms": [{"atom": "H235", "bonds_angstrom": {"Si5": 1.501}, "iao_charge": -0.12}, {"atom": "Si13", "bonds_angstrom": {"Si21": 2.308, "Si22": 2.316, "Si6": 2.33}, "bond_angles_degrees": [105.8, 113.9, 117.0], "iao_charge": -0.11, "iao_charge_in_the_clean_stack": -0.15}, {"atom": "Si5", "bonds_angstrom": {"H235": 1.501, "O123": 1.616, "Si12": 2.387, "Si8": 2.422}, "bond_angles_degrees": [104.7, 106.8, 108.6, 110.5, 111.3, 114.7], "iao_charge": 0.71, "iao_charge_in_the_clean_stack": 0.64}], "new_bonds_angstrom": {"Si5–H235": 1.5}, "broken_bonds_angstrom": {"Si5–Si13": 3.26}, "largest_move_of_a_host_atom_angstrom": {"within 5 Å": 0.75, "beyond": 0.32}, "hirshfeld_spins": {"Si13": 0.46, "Si5": 0.07}, "hyperfine_couplings_MHz": [{"atom": "Si13", "isotope": "Si-29", "isotropic": -239.4, "principal_values": [-366.9, -175.9, -175.4]}, {"atom": "Si5", "isotope": "Si-29", "isotropic": -114.5, "principal_values": [-121.1, -111.9, -110.5]}, {"atom": "H235", "isotope": "H-1", "isotropic": 50.1, "principal_values": [41.7, 44.7, 64.0]}, {"atom": "Si30", "isotope": "Si-29", "isotropic": -47.2, "principal_values": [-56.9, -43.3, -41.5]}], "included_correction_for_periodic_images_eV": 0.0, "near_atoms_angstrom": {"H235": [0.0, 0.0, 0.0], "Si5": [-0.38, -1.45, 0.14], "Si13": [0.77, 0.88, 2.11], "O123": [-1.09, -1.92, -1.23], "O124": [1.55, 2.53, -0.65], "Si6": [2.28, 1.97, 0.71], "Si8": [1.56, -2.82, 0.6], "H120": [-2.84, 1.64, -0.29], "Si12": [-1.97, -1.9, 1.85], "O118": [3.37, 0.85, 0.23], "O210": [-3.13, 0.01, -1.94], "O180": [-1.15, 0.03, -3.51], "Si228": [-2.34, 0.94, -3.01], "H126": [2.12, -3.3, -0.69], "Si199": [1.97, 2.69, -2.19], "Hf145": [-1.39, -1.98, -3.19], "Si22": [2.04, -0.55, 3.41], "Si21": [-0.68, 2.22, 3.33]}}, "change of HSE06's formation energy in a cell of twice the area, eV": -0.04, "higher_forms_without_the_electronic_search": {"r²SCAN": [{"eV_higher": 0.34, "net_spin_moment_mu_B": 1, "new_bonds_angstrom": {"Si7–H235": 1.5}, "broken_bonds_angstrom": {"Si7–Si10": 3.16}}, {"eV_higher": 0.43, "net_spin_moment_mu_B": 1, "new_bonds_angstrom": {"Si13–H235": 1.55}, "broken_bonds_angstrom": {"Si13–Si22": 2.71}}, {"eV_higher": 0.6, "net_spin_moment_mu_B": 1, "new_bonds_angstrom": {"Si10–H235": 1.51}, "broken_bonds_angstrom": {"Si10–Si20": 3.44}}, {"eV_higher": 0.91, "net_spin_moment_mu_B": 1, "new_bonds_angstrom": {"Si21–H235": 1.64}}, {"eV_higher": 0.96, "net_spin_moment_mu_B": 1, "new_bonds_angstrom": {"Si6–H235": 1.7}}]}}, {"charge": "−1", "formation_energy_eV": {"HSE06": 1.69, "HISS": 1.97, "r²SCAN": 1.37}, "in_HSE06": {"net_spin_moment_mu_B": 0, "atoms": [{"atom": "H235", "bonds_angstrom": {"Si5": 1.491}, "iao_charge": -0.14}, {"atom": "Si5", "bonds_angstrom": {"H235": 1.491, "O123": 1.675, "Si12": 2.392, "Si8": 2.439}, "bond_angles_degrees": [96.5, 97.3, 102.1, 103.9, 120.6, 129.0], "iao_charge": 0.61, "iao_charge_in_the_clean_stack": 0.64}, {"atom": "Si13", "bonds_angstrom": {"Si22": 2.327, "Si21": 2.346, "Si6": 2.348}, "bond_angles_degrees": [98.9, 105.4, 105.8], "iao_charge": -0.29, "iao_charge_in_the_clean_stack": -0.15}], "new_bonds_angstrom": {"Si5–H235": 1.49}, "broken_bonds_angstrom": {"Si5–Si13": 2.78}, "largest_move_of_a_host_atom_angstrom": {"within 5 Å": 0.85, "beyond": 0.24}, "included_correction_for_periodic_images_eV": 0.02, "near_atoms_angstrom": {"H235": [-0.22, 0.06, -0.58], "Si5": [-0.39, -1.24, 0.12], "Si13": [0.6, 0.62, 1.94], "O123": [-1.12, -2.04, -1.16], "Si6": [2.19, 1.88, 0.76], "O124": [1.52, 2.5, -0.63], "Si8": [1.52, -2.67, 0.59], "Si12": [-1.99, -1.85, 1.8], "H120": [-2.84, 1.65, -0.28], "O118": [3.37, 0.86, 0.23], "O180": [-1.15, -0.02, -3.46], "O210": [-3.14, -0.02, -1.91], "H126": [2.11, -3.16, -0.69], "Si228": [-2.33, 0.91, -2.97], "Si21": [-0.59, 2.15, 3.25], "Hf145": [-1.38, -2.02, -3.09], "Si199": [1.96, 2.66, -2.16], "Si22": [2.03, -0.47, 3.41]}}, "change of HSE06's formation energy in a cell of twice the area, eV": 0.04, "higher_forms_without_the_electronic_search": {"r²SCAN": [{"eV_higher": 0.34, "net_spin_moment_mu_B": 0, "new_bonds_angstrom": {"Si7–H235": 1.55}}, {"eV_higher": 0.41, "net_spin_moment_mu_B": 0, "new_bonds_angstrom": {"Si13–H235": 1.56}, "broken_bonds_angstrom": {"Si13–Si22": 2.78}}, {"eV_higher": 0.62, "net_spin_moment_mu_B": 0, "new_bonds_angstrom": {"Si21–H235": 1.63}}, {"eV_higher": 0.68, "net_spin_moment_mu_B": 0, "new_bonds_angstrom": {"Si6–H235": 1.67}}, {"eV_higher": 1.1, "net_spin_moment_mu_B": 0, "new_bonds_angstrom": {"Si13–H235": 1.49, "O116–Hf179": 2.51}, "broken_bonds_angstrom": {"Si5–Si13": 4.09}}]}}], "agreement_of_the_functionals": {"formation_energies_of_one_sign": "2 of 3"}, "run_times": ["r²SCAN relaxation in our DFT code, 26 runs (234 to 235 atoms): 97 to 928 s each on 16 vCPUs (AMD EPYC, Intel Xeon).", "search of the defect's forms with the learned potential PET-MAD, 2 runs (235 atoms): 445 to 546 s each on 16 vCPUs (AMD EPYC, Intel Xeon).", "r²SCAN single point with a search for lower states in our DFT code, 4 runs (234 to 235 atoms): 191 to 750 s each on 16 vCPUs (AMD EPYC, Intel Xeon, Intel Xeon Platinum 8259CL).", "r²SCAN rough single points on the proposed forms in our DFT code, 8 runs (235 atoms): 80 to 274 s each on 16 vCPUs (AMD EPYC, AMD EPYC 9755, Intel Xeon, Intel Xeon 6975P-C, Intel Xeon Platinum 8488C).", "relaxations with a learned potential, and not DFT, 6 runs (235 atoms): 5 to 13 s each on one shared H100.", "HSE06 relaxation in our DFT code, 4 runs (234 to 235 atoms): 418 to 918 s each on 16 vCPUs (AMD EPYC).", "HSE06 single point with a search for lower states in our DFT code (234 atoms): 46 s on one H200.", "HSE06 single point with a search for lower states in our DFT code, 6 runs (235 atoms): 795 to 1,859 s each on 32 vCPUs (AMD EPYC, AMD EPYC 9755, Intel Xeon).", "HISS single point with a search for lower states in our DFT code, 3 runs (235 atoms): 766 to 2,421 s each on 32 vCPUs (AMD EPYC, Intel Xeon).", "HISS single point with a search for lower states in our DFT code (234 atoms): 94 s on one H100.", "TASK single point with a search for lower states in our DFT code, 4 runs (234 to 235 atoms): 185 to 503 s each on 16 vCPUs (AMD EPYC, Intel Xeon Platinum 8488C).", "HSE06 relaxation in our DFT code (468 atoms): 43 s on one H200.", "HSE06 relaxation in our DFT code, 3 runs (469 atoms): 44 to 88 s each on one H100."]}